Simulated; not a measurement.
{"formula": "TaMo3", "space_group": "P4/nmm", "property": "relaxed structure and formation energy", "method": {"name": "r²SCAN", "program": "dft", "known_error": "On alloys and other crystals with few anions or none in our tests, it missed measured formation enthalpies by 0.05 eV per atom and volumes by 1.5% on average. Its competing phases and elements may have used any of our builds. Put on one zero, their energies agreed within 0.13 meV per atom in nine of ten, but about one magnetic run in fifty ended in another state."}, "notes": ["A learned potential took the relaxation's first steps, and DFT finished it. No distortion of lower symmetry was looked for, except any that an order of spins or orbitals brings, so the crystal may be unstable against one.", "The values with spin–orbit coupling rest on a further run, with no atom moved. All the others leave it out.", "The hull is built from a list of measured and predicted phases of these elements, in the same method. Most of those were relaxed by a learned potential and then loosely by DFT, which in a few left the potential's cell as it was.", "In our tests the cohesive energies of 22 transition metals missed by 0.4 eV per atom on average, and a compound carries its elements' errors in proportion.", "The states at the Fermi level are averaged over about 0.1 eV.", "A label such as Mo1 counts that element's sites, in the structure's order.", "The formation energy is relative to bcc Ta and bcc Mo."], "values": {"formation_energy_eV_per_atom": -0.141, "energy_above_hull_meV_per_atom": 0, "cohesive_energy_eV_per_atom": 6.35, "band_gap_eV": 0.0, "states_at_fermi_level_per_eV_per_atom": 0.36, "unenhanced_sommerfeld_coefficient_mJ_per_K2_per_mol_of_atoms": 0.85, "density_g_per_cm3": 12.04, "volume_Å3_per_atom": 16.16, "magnetic_order": "none", "formation_energy_with_spin_orbit_eV_per_atom": -0.144, "band_gap_with_spin_orbit_eV": 0.0, "states_at_fermi_level_with_spin_orbit_per_eV_per_atom": 0.36, "dimensions_of_bonding": 3, "is_polar": false, "nearest_neighbours_Å": {"Mo–Mo": 2.72, "Ta–Mo": 2.79}, "neighbours": {"Ta": "10 Mo (8 at 2.79 and 2 at 3.18 Å) and 4 Ta at 3.18 Å", "Mo1": "13 Mo (8 at 2.72 to 2.76 and 5 at 3.14 to 3.18 Å) and 1 Ta at 3.18 Å", "Mo2": "10 Mo (4 at 2.72 and 6 at 3.14 to 3.30 Å) and 4 Ta at 2.79 Å", "Mo3": "9 Mo (4 at 2.72, 4 at 3.18 and 1 at 3.30 Å) and 5 Ta (4 at 2.79 and 1 at 3.18 Å)"}, "lowest_mixture_of_other_formulas": [{"formula": "TaMo4", "space_group": "I4/mmm", "share_of_atoms": 0.625, "formation_energy_eV_per_atom": -0.115, "structure_is_from": "Alexandria"}, {"formula": "TaMo2", "space_group": "I4/mmm", "share_of_atoms": 0.375, "formation_energy_eV_per_atom": -0.182, "structure_is_from": "OQMD"}], "energy_above_that_mixture_meV_per_atom": -1}, "structure": {"origin_choice": 2, "cell": {"a": 3.179, "c": 12.798}, "sites": [["Ta", "2c", 0.25, 0.25, 0.1889], ["Mo", "2c", 0.25, 0.25, 0.4373], ["Mo", "2c", 0.25, 0.25, 0.6823], ["Mo", "2c", 0.25, 0.25, 0.9403]], "relaxed_in": "r²SCAN", "before_relaxation": {"source": "a calculated one from the Alexandria database", "space_group": "P4/nmm", "origin_choice": 2, "cell": {"a": 3.192, "c": 12.851}, "sites": [["Ta", "2c", 0.25, 0.25, 0.1889], ["Mo", "2c", 0.25, 0.25, 0.4374], ["Mo", "2c", 0.25, 0.25, 0.6825], ["Mo", "2c", 0.25, 0.25, 0.9401]]}}, "notes_on_the_results": {"notes": ["Another structure of this formula, one from Alexandria in space group Imma, lies 2 meV per atom above the crystal, which counts as a tie, and has nearly the same volume.", "No lower state came from starting with parallel or opposed spins."]}, "run_times": {"relaxation_and_ground_state": ["The learned potential PET-MAD, first guess at the structure, which DFT may not use (8 atoms): 10 s on 4 vCPUs (AMD EPYC).", "r²SCAN single point, 8 runs: from 7 s (8 atoms, 256 k-points, spin-polarised, light settings) to 41 s (16 atoms, 128 k-points, spin-polarised, light settings) on 4 vCPUs, summing to 2.4 min.", "r²SCAN single point, 2 runs (16 atoms, 128 k-points, spin-polarised, light settings): 22 to 24 s each on 16 vCPUs (Intel Xeon).", "r²SCAN relaxation (8 atoms, 256 k-points, 6 steps): 15 s on 4 vCPUs (Intel Xeon).", "r²SCAN relaxation (8 atoms, 676 k-points, 5 steps): 7 s on 16 vCPUs (Intel Xeon).", "r²SCAN single point with band energies (8 atoms, 324 k-points, bands at 198 k-points): 8 s on 16 vCPUs (Intel Xeon).", "r²SCAN single point with density of states (8 atoms, 243 k-points, 1,944-point k-mesh for the density of states): 13 s on 4 vCPUs (AMD EPYC).", "r²SCAN+SOC single point with density of states (8 atoms, 243 k-points, 1,944-point k-mesh for the density of states): 46 s on 16 vCPUs (Intel Xeon).", "Together these used 41 vCPU-minutes."]}}